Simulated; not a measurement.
{"formula": "Ba2Zn5Si", "space_group": "Cmcm", "property": "plasma frequency and Fermi velocity", "method": {"name": "r²SCAN", "program": "The DFT code and BoltzTraP2 26.3.1", "known_error": "In our tests on 28 metals, its plasma frequencies missed the measured ones by 13% in the median and were mostly too high, most of all in the magnets Fe and FeSn, at 1.7 and 2.6 times the measured."}, "notes": ["BoltzTraP2 interpolated the bands from 4969 irreducible k-points. The sums over the Fermi surface are at 300 K, without spin–orbit coupling. The plasma frequency is Drude's, unscreened. All electrons are taken to have one mean free path λ, which isn't calculated. Correlations that make electrons heavier are left out."], "values": {"plasma_frequency_eV": 2.34, "rms_fermi_velocity_1e5_m_per_s": 3.04, "resistivity_times_mean_free_path_1e-16_ohm_m2": 31.5, "lowest_plasma_frequency_eV": 2.0, "highest_plasma_frequency_eV": 2.89, "resistivity_times_mean_free_path_along_best_axis_1e-16_ohm_m2": 21.6, "resistivity_times_mean_free_path_along_worst_axis_1e-16_ohm_m2": 42.3}, "structure": {"cell": {"a": 4.899, "b": 16.753, "c": 9.094}, "sites": [["Ba", "4a", 0, 0, 0], ["Ba", "4c", 0, 0.2114, 0.25], ["Zn", "4c", 0, 0.4149, 0.25], ["Zn", "8f", 0, 0.1861, 0.6087], ["Zn", "8f", 0, 0.3526, 0.5172], ["Si", "4c", 0, 0.5647, 0.25]], "relaxed_in": "r²SCAN", "starting_structure": "a calculated one from the Alexandria database"}, "ground_state": {"method": "r²SCAN", "program": "dft", "energy_above_hull_meV_per_atom": 105, "magnetic_order": "none"}, "notes_on_the_results": {"notes": ["The plasma frequency is 2.89 eV along c, 2.03 along b and 2.00 along a, with a root mean square of 2.34. On their own k-mesh, these sums have 0.53 states per eV and atom at the Fermi level.", "The resistivity times λ is 21.6 × 10⁻¹⁶ Ω m² along c, 39.2 along b and 42.3 along a, with a harmonic mean of 31.5."]}, "run_times": {"this_property": ["r²SCAN single point with band energies, 13 runs (16 atoms, 144 k-points): from 8 s (bands at 56 k-points) to 3.1 min (bands at 1,657 k-points) on 16 vCPUs, summing to 14 min.", "BoltzTraP2, band interpolation and Boltzmann transport, 5 runs (16 atoms): from 6 s (6 bands, 56 irreducible k-points) to 29 s (8 bands, 1,777 irreducible k-points) on 4 vCPUs (AMD EPYC), summing to 58 s.", "BoltzTraP2, band interpolation and Boltzmann transport (16 atoms, 8 bands, 4,969 irreducible k-points): 90 s on 32 vCPUs (AMD EPYC).", "Together these used 4.6 vCPU-hours."]}}